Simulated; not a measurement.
{"formula": "MnSnGeO6", "space_group": "P4_2nm", "property": "relaxed structure and formation energy", "method": {"name": "r²SCAN+U (U = 1.7 eV on Mn)", "program": "dft", "known_error": "On oxides and halides with a U in our tests, it missed measured formation enthalpies by 0.03 eV per atom and volumes by 1% on average. Its competing phases and elements may have used any of our builds. Put on one zero, their energies agreed within 0.13 meV per atom in nine of ten, but about one magnetic run in fifty ended in another state."}, "notes": ["A learned potential took the relaxation's first steps, and DFT finished it. No distortion of lower symmetry was looked for, except any that an order of spins or orbitals brings, so the crystal may be unstable against one.", "The values with spin–orbit coupling rest on a further run, with no atom moved and the spins started along c. All the others leave it out.", "The hull is built from a list of measured and predicted phases of these elements, in the same method. Most of those were relaxed by a learned potential and then loosely by DFT, which in a few left the potential's cell as it was.", "The energies of the metals with a U, and of O₂, F₂ and Cl₂, each have a shift that is fitted to measured formation enthalpies.", "A label such as O1 counts that element's sites, in the structure's order.", "Our list of phases has no other structure of this formula, so none was compared.", "In our tests on oxides, the gap in r²SCAN with a U missed measured ones by 0.5 eV on average, and was about as often too wide as too narrow.", "r²SCAN+U can choose the wrong magnetic order, or give one to a crystal that really has none."], "values": {"formation_energy_eV_per_atom": -1.869, "energy_above_hull_meV_per_atom": 42, "band_gap_eV": 1.19, "gap_is_direct": false, "least_direct_gap_eV": 1.49, "density_g_per_cm3": 6.19, "volume_Å3_per_atom": 10.21, "magnetic_order": "ferromagnetic", "kind_of_order_is_decided_in_this_method": true, "net_moment_μB_per_formula_unit": 3.0, "formation_energy_with_spin_orbit_eV_per_atom": -1.866, "band_gap_with_spin_orbit_eV": 1.19, "dimensions_of_bonding": 3, "is_polar": true, "nearest_neighbours_Å": {"Ge–O": 1.89, "Mn–O": 1.91, "Sn–O": 2.04}, "neighbours": {"Mn": "6 O (4 at 1.91 and 2 at 1.92 Å) [MnO₆ octahedron, angles 75 to 100°]", "Sn": "6 O at 2.04 Å [SnO₆ octahedron, angles 78 to 102°]", "Ge": "6 O (2 at 1.89, 2 at 1.90 and 2 at 1.91 Å) [GeO₆ octahedron, angles 76 to 100°]", "O1": "1 Ge at 1.89 Å, 1 Mn at 1.91 Å and 1 Sn at 2.04 Å", "O2": "1 Ge at 1.90 Å, 1 Mn at 1.92 Å and 1 Sn at 2.04 Å", "O3": "1 Mn at 1.91 Å, 1 Ge at 1.91 Å and 1 Sn at 2.04 Å"}, "shortest_distances_of_other_pairs_Å": {"Sn–Ge": 2.98, "Mn–Sn": 2.99, "Mn–Ge": 3.0}, "lowest_mixture_of_other_formulas": [{"formula": "MnSnO4", "space_group": "Pbcn", "share_of_atoms": 0.667, "formation_energy_eV_per_atom": -1.909, "structure_is_from": "our own calculations"}, {"formula": "GeO2", "space_group": "P4_2/mnm", "share_of_atoms": 0.333, "formation_energy_eV_per_atom": -1.917, "structure_is_from": "the Materials Project"}], "energy_above_that_mixture_meV_per_atom": 42}, "structure": {"cell": {"a": 4.526, "c": 8.97}, "sites": [["Mn", "2a", 0, 0, 0], ["Sn", "2a", 0, 0, 0.3329], ["Ge", "2a", 0, 0, 0.6657], ["O", "4c", 0.1815, 0.1815, 0.8316], ["O", "4c", 0.2003, 0.2003, 0.5096], ["O", "4c", 0.2014, 0.2014, 0.1571]], "relaxed_in": "r²SCAN+U (U = 1.7 eV on Mn)", "before_relaxation": {"source": "a calculated one from the Alexandria database", "space_group": "P4_2nm", "cell": {"a": 4.596, "c": 9.118}, "sites": [["Mn", "2a", 0, 0, 0], ["Sn", "2a", 0, 0, 0.333], ["Ge", "2a", 0, 0, 0.6658], ["O", "4c", 0.1812, 0.1812, 0.831], ["O", "4c", 0.1989, 0.1989, 0.5095], ["O", "4c", 0.2008, 0.2008, 0.1578]]}}, "notes_on_the_results": {"notes": ["Through its 6 O, Mn shares edges with 1 Sn and 1 Ge, and corners with 4 Sn and 4 Ge. Through its 6 O, Sn shares edges with 1 Mn and 1 Ge, and corners with 4 Mn and 4 Ge. Through its 6 O, Ge shares edges with 1 Mn and 1 Sn, and corners with 4 Mn and 4 Sn.", "The formation energy is relative to Mn's fitted energy, grey Sn, diamond Ge and O₂'s fitted energy.", "Occupations of the d shells' natural orbitals, out of 1 for each spin, with U = 1.7 eV on Mn: Mn, majority 0.99 × 3, 0.49, 0.47 and minority 0.32, 0.30, 0.14, 0.13, 0.07.", "The band gap runs from the top of the valence bands at Γ in the minority spin to the bottom of the conduction bands at A in the other. The least direct gap within one spin lies at Γ."]}, "run_times": {"relaxation_and_ground_state": ["The learned potential PET-OMat, first guess at the structure, which DFT may not use (18 atoms): 9 s on 4 vCPUs (AMD EPYC).", "r²SCAN+U single point, 8 runs: from 11 s (18 atoms, 75 k-points, light settings) to 44 s (18 atoms, 192 k-points, spin-polarised) on 4 vCPUs (AMD EPYC), summing to 3.3 min.", "r²SCAN+U single point, 7 runs (spin-polarised): from 15 s (36 atoms, 32 k-points, light settings) to 97 s (72 atoms, 48 k-points) on 16 vCPUs (AMD EPYC), summing to 4.9 min.", "r²SCAN+U relaxation (18 atoms, 75 k-points, spin-polarised, 6 steps): 17 s on 16 vCPUs (AMD EPYC).", "r²SCAN+U single point with band energies, 2 runs (18 atoms, 192 k-points, spin-polarised): 25 s (bands at 59 k-points) and 27 s (bands at 7 k-points) on 16 vCPUs (AMD EPYC).", "r²SCAN+U single point with band energies, 5 runs (18 atoms, spin-polarised): from 24 s (36 k-points, bands at 12 k-points) to 52 s (192 k-points, bands at 6 k-points) on 4 vCPUs (AMD EPYC), summing to 3.5 min.", "r²SCAN+U+SOC single point with band energies (18 atoms, 36 k-points, bands at 12 k-points): 45 s on 16 vCPUs (AMD EPYC).", "Together these used 2.3 vCPU-hours."]}}